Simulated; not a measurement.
{"formula": "Mg3Rh2IrSn3", "space_group": "P-62m", "property": "optical response and colour of a metal", "method": {"name": "r²SCAN", "program": "dft", "known_error": "In our tests on 21 metals, its reflectance near 633 nm missed the measured one by 4 percentage points in the median, but by 19 to 28 in copper, TiN and AuAl₂, and in an earlier test by 38 in VN."}, "notes": ["The spectrum is that of independent particles, without local fields or spin–orbit coupling. The free electrons' damping isn't calculated, but taken as 0.1 eV. The transitions between bands are smeared by 0.1 eV, and their lifetimes, which would smooth peaks and dips, are left out.", "A reflectance is a flat surface's at normal incidence, and the colour is that of its mirror reflection in daylight. They and ε are means over polarisations. The film is free-standing and has that mean ε, and the sunlight is AM1.5G. The sphere is far smaller than the wavelength, and a value for a range is a mean over photon energy. The dip is the lowest clear local minimum from 390 to 750 nm, and its place is only rough.", "The lowest plasmon is taken as the first energy at which ε₁ rises through zero with an ε₂ under 2, or under 5 if that zero is sharp. The strongest peak of energy loss can lie far higher. Over 8 eV ε₁ often grazes zero, so the plasmon can be many eV wide, and another zero could have counted. Its energy hasn't been tested against measurement."], "structure": {"cell": {"a": 7.509, "c": 3.241}, "sites": [["Mg", "3f", 0.2794, 0, 0], ["Rh", "2c", "1/3", "2/3", 0], ["Ir", "1b", 0, 0, 0.5], ["Sn", "3g", 0.6276, 0, 0.5]], "relaxed_in": "r²SCAN", "starting_structure": "a calculated one from the Alexandria database"}, "values": {"unscreened_plasma_energy_of_free_electrons_eV": 3.77, "least_unscreened_plasma_energy_over_polarisations_eV": 3.19, "polarisation_of_plasmon_and_onset": "across c", "lowest_plasmon_eV": 16.68, "interband_onset_eV": null, "reflectance_percent": {"450 nm": 38, "550 nm": 46, "633 nm": 48, "650 nm": 49}, "permittivity_at_633_nm": {"ε1": 0.76, "ε2": 15}, "dip_in_reflectance": {"wavelength_nm": 430, "reflectance_percent": 37}, "interband_ε2": {"0.5 eV": 44, "0.75 eV": 46, "1 eV": 30, "1.25 eV": 21, "1.5 eV": 21, "2 eV": 15, "3 eV": 11, "5 eV": 11}, "colour_CIELAB": {"L*": 73, "a*": 0, "b*": 8, "C*": 8}, "sunlight_absorbed_by_an_opaque_piece_percent": 47, "daylight_through_a_10_nm_film_percent": 32, "width_of_hyperbolic_range_eV": 0.0, "absorption_of_a_small_sphere_in_water_um2_per_um3": {"400 to 700 nm": 16, "700 to 1350 nm": 6.2}, "mean_interband_ε2_from_800_to_2500_nm": 32}, "ground_state": {"method": "r²SCAN", "program": "dft", "energy_above_hull_meV_per_atom": 92, "magnetic_order": "none"}, "notes_on_the_results": {"notes": ["The free electrons' plasma energy is 3.77 eV (4.0 across c and 3.2 along c). The plasmon is given for light polarised across c, where the crystal conducts best. That polarisation's ε₁ first rises through zero at 1.88 eV, but with an ε₂ of 13 that is too damped to count as a plasmon. The lowest zero that is sharp, or has little loss, is the plasmon at 16.68 eV.", "Up to 8 eV, the mean ε₂ of the transitions between bands has a local peak of 16 at 4.2 eV. For light polarised across c, the ε₂ of the transitions between bands is already over 1 at 0.3 eV, the lowest energy that is looked at, so no onset is given. A clear window, in which it stays under 1 just above the plasmon, is looked for only where the plasmon lies under 5 eV.", "At 633 nm, depending on the polarisation, it reflects 45% across c and 53% along c, a contrast of 8 points.", "The absorption of a small sphere of it in water has no strong, clear peak between 0.5 and 5 eV, but rises to 49 μm² per μm³ by 5 eV. The sphere's plasmon needs ε₁ near −3.5 and a small ε₂.", "From 0.78 eV to 1.87 eV, ε₁ is negative for one polarisation and positive for another, and that is the widest of several such stretches. But to count as hyperbolic it has to be larger in size than ε₂ in both, and no such range is 0.05 eV wide. Within that stretch it comes nearest at 1.12 eV, where ε is −18 + 26i across c and 17 + 18i along c."]}, "run_times": {"this_property": ["r²SCAN single point with independent-particle optics (9 atoms, 468 k-points, 125 bands, k·p interpolation between the k-points): 2.5 min on 4 vCPUs (Intel Xeon)."]}}